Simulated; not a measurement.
{"formula": "Nb2MnAl3", "space_group": "P6_3/mmc", "property": "orbital make-up of the electronic states", "method": {"name": "r²SCAN, with Löwdin's projections of the states", "program": "our DFT code", "known_error": "In our tests on 61 crystals, our DFT code and VASP agreed within 0.05 eV on a centre and 1 point on a share nine times in ten, but another choice of orbitals often changes a share by 10 to 60% of itself, and typically moves a centre by 0.1 eV, or by 0.3 for an early metal's d and 0.7 for a metal's p."}, "notes": ["Our DFT code projects the states on free atoms' orbitals, made orthogonal by Löwdin's method, and our own script averages over energy, so counts and shares are approximate.", "A shell's centre is the mean energy of the middle 80% of its filled states, over all its element's atoms, and its marks are the means around their 10% and 90% points. Its count includes its share of the bonds, so a formally empty shell has one too.", "Energies are from the Fermi level, and states are counted down to −12 eV, or −17 for Nb 4d and Al 3p. A shell may have gaps between its marks, so its centre is a mean and needn't be a level. Weight in a distant band can pull a mark far out, and the centre too.", "Densities of states are of both spins, and are converged to about 5%, except beside narrow peaks and in dips. Those at the Fermi level are averaged over about 0.1 eV, so beside a steep edge they take in its tail.", "The rest of the states lies in shells that aren't named, such as most elements' outer s, or in no orbital, as between the atoms. Most metals' empty p shells aren't projected on, so their neighbours' counts and shares take in part of that weight.", "The remaining notes are on the crystal's structure and ground state.", "r²SCAN can give a metal moments that are too large, or that the real one lacks, and can choose the wrong order."], "caution": "The crystal's structure or ground state is in some doubt; see the notes after the results.", "values": {"filled_shells": {"Nb 4d": {"electrons_per_atom": 4.3, "centre_eV": -1.93, "lower_mark_eV": -4.7, "upper_mark_eV": -0.6}, "Mn 3d": {"electrons_per_atom": 5.7, "centre_eV": -2.64, "lower_mark_eV": -4.2, "upper_mark_eV": -0.8}, "Al 3p": {"electrons_per_atom": 2.4, "centre_eV": -3.63, "lower_mark_eV": -7.5, "upper_mark_eV": -1.2}}, "states_at_the_fermi_level_per_eV_per_atom": 0.51, "mean_states_per_eV_per_atom_in_ranges_from_the_fermi_level": {"−1.5 to 0 eV": 0.75, "−0.3 to 0 eV": 0.42, "0 to 0.3 eV": 0.58, "0 to 1.5 eV": 0.6}, "shares_at_the_fermi_level_percent": {"Nb 4d": 51, "Mn 3d": 27, "Al 3p": 14, "the rest": 8}, "states_at_the_fermi_level_per_eV_per_atom_of_its_element": {"Nb 4d": 0.78, "Mn 3d": 0.83, "Al 3p": 0.14}}, "structure": {"cell": {"a": 5.128, "c": 8.188}, "sites": [["Nb", "4f", "1/3", "2/3", 0.0622], ["Mn", "2a", 0, 0, 0], ["Al", "6h", 0.8311, 0.6622, 0.25]], "relaxed_in": "r²SCAN", "starting_structure": "a calculated one from the Alexandria database"}, "ground_state": {"method": "r²SCAN", "program": "our DFT code", "energy_above_hull_meV_per_atom": 0, "magnetic_order": "antiferromagnetic"}, "notes_on_the_results": {"notes": ["Within 1.5 eV of the Fermi level the density of states, per eV and atom and averaged over about 0.1 eV, is highest (1.17) at −1.15 eV. It stays above half of that from −2.83 to −0.58 eV, which reaches beyond those 1.5 eV. Within 1.5 eV of the Fermi level it is lowest (0.30) at −0.40 eV.", "The remaining notes are on the crystal's structure and ground state.", "A non-collinear magnetic order, of which none was calculated, is likely to be lower.", "In its magnetic order, a distortion strains the crystal by up to 0.3%, which is averaged out in the structure that is given."]}, "run_times": {"this_property": ["Our DFT code, r²SCAN single point with density of states (24 atoms, 140 k-points, 832-point k-mesh for the density of states, spin-polarised): 88 s on 16 vCPUs (AMD EPYC)."]}}